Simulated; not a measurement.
{"formula": "SrLa2F8", "space_group": "Cm", "property": "electric field gradients and quadrupole couplings", "method": {"name": "r²SCAN", "program": "dft", "known_error": "In our tests on 74 crystals, 83 quadrupole couplings of various elements lay typically 10% from the measured ones, and within 25% four times in five, though small ones can be far off."}, "notes": ["The gradients are for atoms at rest. Vzz is the tensor's principal value of largest size. A coupling is the size of eQVzz/h, for the isotope's tabulated quadrupole moment Q (Stone, IAEA, INDC(NDS)-0833, 2021). A site's number counts its element's sites in the structure's order.", "The remaining notes are on the crystal's structure and ground state.", "The gap of a halide in r²SCAN is typically 25 to 35% too narrow, by our tests."], "caution": "Some of these results are doubtful; see the notes after them.", "structure": {"cell": {"a": 7.289, "b": 10.835, "c": 4.458, "beta": 105.52}, "sites": [["Sr", "2a", 0, 0, 0], ["La", "4b", 0.0111, 0.3204, 0.3853], ["F", "2a", 0.3737, 0, 0.0828], ["F", "2a", 0.6507, 0, 0.6872], ["F", "4b", -0.0016, 0.2322, 0.8763], ["F", "4b", 0.1976, 0.1337, 0.4412], ["F", "4b", 0.3141, 0.3656, 0.2851]], "relaxed_in": "r²SCAN", "starting_structure": "a calculated one from the Alexandria database"}, "values": {"sites": {"Sr": {"Vzz_1e21_V_per_m2": 6.13, "asymmetry": 0.1, "isotope": "87Sr", "quadrupole_coupling_size_MHz": 45.2, "highest_NQR_line_MHz": 7.52}, "La": {"Vzz_1e21_V_per_m2": 13.4, "asymmetry": 0.2, "Vzz_axis": "at 49° to its shortest bond (to F)", "isotope": "139La", "quadrupole_coupling_size_MHz": 66.7, "highest_NQR_line_MHz": 14.2}, "F1": {"Vzz_1e21_V_per_m2": -2.84, "asymmetry": 0.1}, "F2": {"Vzz_1e21_V_per_m2": -3.13, "asymmetry": 0.0}, "F3": {"Vzz_1e21_V_per_m2": -2.05, "asymmetry": 0.68}, "F4": {"Vzz_1e21_V_per_m2": -1.03, "asymmetry": 0.89}, "F5": {"Vzz_1e21_V_per_m2": -2.03, "asymmetry": 0.57}}}, "ground_state": {"method": "r²SCAN", "program": "dft", "energy_above_hull_meV_per_atom": 72, "magnetic_order": "none"}, "notes_on_the_results": {"notes": ["Where the asymmetry is near 1, Vzz's sign and axis say little."]}, "run_times": {"this_property": ["r²SCAN single point with electric field gradients (11 atoms, 224 k-points): 25 s on 4 vCPUs (AMD EPYC)."]}}